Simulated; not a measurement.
{"material": "amorphous SiO₂/largely crystalline HfO₂ with an oxide layer of 75% Tb and 25% P", "family": "dipole layers between amorphous silica and largely crystalline hafnia", "design": {"dopant": "Tb", "codopant": "P", "share": 25}, "added_cations_1e14_per_cm2": {"P": 1.81, "Tb": 5.44}, "method": "Learned potentials made this structure. NEP89 quenched the two films, and PET-MAD relaxed them, and then, with every mass set to 25 u, melted the middle of the stack at 5000 K, held it at 3200 K for 4.5 ps, cooled it to 1400 K in 9 ps and then to 100 K, and relaxed it. r²SCAN in our DFT code at 500 eV (PAW, Γ point, dipole correction) then relaxed it for up to 12 steps, towards 0.12 eV/Å. Atoms tagged 0 stayed where the potentials put them, and those tagged 2 moved as one body. The undoped stacks' and crystalline oxides' values were calculated beforehand in our DFT code, with the same PAW files. A threshold shift is the vacuum step of a blank, which is the same stack with a layer of HfO₂, less this stack's. The learned potential is poor for open 4f shells, so it melted Y in place of Tb, and only the DFT relaxation tells the two apart. There Tb is trivalent, with its 4f electrons held in the core, so their levels are left out of the gap. In trials with P alone, no chain of bonds joined the silica to the hafnia in 3 of 16 cells. The shift of such a cell is that of two separate faces with the oxide between them, and not of a bonded gate stack.", "check_against_measurements": "This method missed its check: for six elements, differences between mean shifts were 0.32 V off, where 0.25 was allowed and predicting no change gives 0.44. That supports a large change's direction, and not its size. The other quantities are unchecked. No measured shift was compared for P. No measured shift was compared for Tb.", "limits": "There is no silicon channel, gate metal or fixed charge, and the layer was put at the interface by hand. The potentials have no explicit long-range electrostatics. PET-MAD's energies favour large dipoles more than r²SCAN's do, so it probably exaggerates differences between layers. The slab's free faces can set its gap. The melt's height is fixed by an assumed volume for each oxide, which the added thickness mostly repeats.", "note": "This is one small glass. Its step scatters from glass to glass by 0.6 to 1.2 V, depending on the layer, so only the mean of many is a prediction. A state's shares are as our DFT code divides it among the atoms, and another division would give other shares.", "caution": "Some of these results are doubtful; see the notes after them.", "zero_of_the_shifts": "The blank only adds HfO₂ to HfO₂, which should shift nothing, yet its vacuum step lies 0.26 ± 0.05 V from that of the stack with no layer, for an unknown cause. So the zero of these shifts is unsure by about that much, and those from the blank were mostly more negative than the measured ones.", "threshold_shift_of_all_cells_V": {"mean": -0.314, "standard_error": 0.079, "cells": 126, "mean_from_the_stack_with_no_layer": -0.048}, "r2SCAN": {"vacuum_step_hafnia_less_silica_eV": -1.349, "slab_gap_eV": 4.039, "highest_filled_state_shares": {"O": 0.95, "Si": 0.0, "Hf": 0.02, "Tb": 0.03, "P": 0.0}, "lowest_empty_state_shares": {"O": 0.41, "Si": 0.0, "Hf": 0.59, "Tb": 0.0, "P": 0.0}, "threshold_shift_V": 0.178, "largest_force_left_eV_per_angstrom": 0.198, "dopants": {"P": {"effective_coordination_number": 3.96, "oxygen_bond_angstrom": 1.544, "share_of_its_oxygens_on_Si": 0.12, "share_of_its_oxygens_on_Hf": 0.38}, "Tb": {"effective_coordination_number": 4.55, "oxygen_bond_angstrom": 2.245, "share_of_its_oxygens_on_Si": 0.36, "share_of_its_oxygens_on_Hf": 0.41}}, "Si_O_Si_bridges": 44, "oxygens_on_one_Si": 8, "O_O_bonds": 0}, "structure_from_the_learned_potentials": {"cell_angstrom": [10.5, 10.5, 29.0], "elements": "O O O O O Si Si O O O O O O O Si O O Si O O O Si Si Si Si O O Si O O O Si O Si O O O O O O O Si O O O Si O Si O O Si Si O O Si O Si O O Si Si O O O Si O Si O O Si O Si Hf Hf Hf Hf Hf O O O O Hf O O Hf O Hf Hf Hf O O O O Hf O Hf O O O O O O O O O O O O O O O Hf Hf O Hf O Hf O O O Hf O Hf O O O O Hf O Hf O Hf Hf Hf O O O O O O O O O Hf O O Tb O Tb O O O O Tb P Tb P O O O Tb O O O O Tb", "tags": "1110111100111110000111101000101100000110110110000100000100101100011000012121212121222121221112221112222122112112122122121111221111112122122122111111111111111111111111", "positions_angstrom": [[3.764, 1.369, 11.556], [2.651, 7.658, 10.208], [2.224, 4.777, 9.822], [6.349, 4.383, 5.528], [6.87, 8.934, 9.089], [3.707, 7.352, 11.435], [0.358, 4.765, 13.574], [4.954, 6.436, 10.945], [3.03, 7.819, 5.88], [0.044, 4.913, 8.259], [10.309, 0.452, 9.535], [5.612, 2.621, 12.863], [7.338, 9.997, 11.525], [7.098, 4.856, 11.221], [2.715, 1.199, 10.306], [4.617, 9.996, 6.049], [5.6, 1.878, 5.534], [1.66, 4.864, 8.315], [2.139, 3.711, 7.283], [0.035, 9.112, 14.436], [7.424, 7.449, 11.251], [4.724, 2.712, 11.537], [2.483, 8.875, 9.198], [7.954, 4.515, 5.793], [6.526, 6.208, 10.61], [3.749, 8.804, 8.229], [10.024, 2.492, 7.214], [2.183, 3.877, 5.662], [5.514, 2.729, 10.118], [4.959, 3.397, 7.608], [8.017, 9.28, 14.397], [10.492, 1.89, 13.434], [3.728, 3.622, 5.232], [8.817, 10.15, 5.929], [9.662, 0.844, 5.197], [1.021, 2.878, 5.066], [1.15, 9.013, 8.227], [3.624, 3.872, 11.814], [6.58, 6.342, 8.984], [2.187, 6.271, 7.72], [10.054, 6.149, 13.713], [2.392, 4.855, 11.434], [5.723, 0.973, 8.007], [9.316, 8.695, 9.814], [2.393, 10.154, 10.173], [6.803, 7.678, 8.079], [1.872, 5.429, 5.253], [10.202, 9.527, 8.711], [5.679, 7.827, 6.91], [0.982, 4.43, 12.112], [5.149, 3.364, 5.98], [10.038, 2.383, 5.586], [9.385, 9.998, 7.43], [8.171, 4.303, 7.408], [5.798, 0.552, 6.425], [3.431, 1.723, 8.961], [9.48, 3.697, 8.156], [8.848, 3.365, 5.046], [9.839, 1.764, 11.912], [4.233, 8.568, 6.715], [7.777, 8.884, 10.479], [9.434, 2.986, 9.636], [7.244, 10.468, 6.045], [8.555, 5.945, 5.276], [9.135, 7.288, 5.995], [2.738, 6.253, 12.192], [4.941, 2.209, 8.684], [8.223, 7.359, 7.354], [0.26, 7.228, 6.173], [1.817, 6.752, 6.208], [8.934, 8.699, 5.194], [10.335, 1.813, 10.356], [1.051, 1.292, 23.517], [7.152, 4.803, 19.725], [3.646, 3.042, 22.433], [1.842, 8.121, 19.929], [8.894, 6.542, 22.409], [5.131, 8.157, 17.051], [2.529, 4.791, 22.137], [0.302, 8.61, 18.69], [7.774, 4.793, 22.125], [4.456, 2.998, 18.439], [5.017, 3.046, 23.906], [7.459, 10.036, 23.942], [6.311, 1.291, 23.529], [8.277, 1.373, 18.279], [3.647, 6.544, 22.43], [9.683, 2.855, 18.567], [8.892, 10.042, 22.408], [2.203, 3.04, 23.954], [8.71, 4.8, 18.347], [8.434, 6.535, 20.309], [5.927, 9.874, 19.701], [6.311, 4.792, 23.526], [10.261, 3.042, 23.884], [1.055, 4.79, 23.519], [1.045, 6.148, 17.11], [3.02, 1.364, 18.375], [7.362, 4.924, 14.315], [5.056, 1.298, 21.947], [5.056, 8.292, 21.946], [7.46, 6.542, 23.94], [2.202, 6.542, 23.946], [2.699, 10.021, 20.301], [7.775, 8.292, 22.122], [10.303, 1.296, 21.928], [6.009, 3.058, 19.993], [0.244, 0.943, 18.893], [10.304, 8.296, 21.929], [5.959, 6.74, 19.612], [3.592, 3.127, 16.385], [6.313, 8.29, 23.524], [9.731, 6.695, 18.182], [7.459, 3.043, 23.942], [1.055, 8.293, 23.517], [3.247, 6.482, 20.348], [3.644, 10.045, 22.429], [5.015, 10.045, 23.901], [9.438, 0.887, 14.234], [2.2, 10.043, 23.95], [1.943, 4.373, 16.591], [0.698, 6.339, 19.746], [6.915, 1.284, 19.774], [8.465, 10.07, 20.281], [10.262, 6.543, 23.884], [5.015, 6.544, 23.906], [3.277, 3.039, 20.321], [7.176, 8.276, 20.028], [0.744, 3.224, 19.82], [4.385, 6.425, 18.381], [2.972, 4.765, 18.414], [1.875, 4.818, 20.144], [8.892, 3.043, 22.409], [1.886, 1.405, 19.952], [2.528, 1.294, 22.134], [10.304, 4.79, 21.931], [8.482, 3.06, 20.284], [2.53, 8.296, 22.136], [5.054, 4.797, 21.946], [3.106, 8.118, 18.458], [10.259, 10.048, 23.883], [7.775, 1.292, 22.131], [9.374, 7.075, 16.257], [9.382, 10.036, 18.365], [4.795, 0.361, 14.558], [5.639, 7.604, 14.675], [3.711, 2.037, 14.371], [9.352, 10.163, 16.365], [4.312, 10.043, 18.214], [9.902, 3.424, 13.814], [1.526, 1.765, 13.779], [4.177, 6.09, 16.288], [8.227, 8.273, 18.346], [8.008, 6.835, 14.609], [9.329, 9.939, 14.847], [5.838, 9.573, 13.236], [4.512, 7.519, 15.728], [5.634, 4.721, 18.248], [4.219, 8.617, 12.224], [0.405, 3.308, 17.043], [0.981, 7.266, 15.205], [3.18, 8.122, 15.289], [1.424, 2.146, 10.494], [5.603, 1.382, 18.154], [1.569, 4.93, 14.669], [7.621, 3.617, 12.822]]}, "structure_after_r2SCAN": {"cell_angstrom": [10.5, 10.5, 29.0], "elements": "O O O O O Si Si O O O O O O O Si O O Si O O O Si Si Si Si O O Si O O O Si O Si O O O O O O O Si O O O Si O Si O O Si Si O O Si O Si O O Si Si O O O Si O Si O O Si O Si Hf Hf Hf Hf Hf O O O O Hf O O Hf O Hf Hf Hf O O O O Hf O Hf O O O O O O O O O O O O O O O Hf Hf O Hf O Hf O O O Hf O Hf O O O O Hf O Hf O Hf Hf Hf O O O O O O O O O Hf O O Tb O Tb O O O O Tb P Tb P O O O Tb O O O O Tb", "tags": "1110111100111110000111101000101100000110110110000100000100101100011000012121212121222121221112221112222122112112122122121111221111112122122122111111111111111111111111", "positions_angstrom": [[3.681, 1.359, 11.538], [2.591, 7.633, 10.176], [2.337, 4.758, 9.765], [6.349, 4.383, 5.528], [6.87, 8.939, 9.081], [3.658, 7.341, 11.385], [0.337, 4.606, 13.319], [4.904, 6.429, 10.897], [3.03, 7.819, 5.88], [0.044, 4.913, 8.259], [10.292, 0.451, 9.492], [5.583, 2.395, 12.844], [7.345, 10.023, 11.491], [7.046, 4.876, 11.288], [2.672, 1.188, 10.251], [4.617, 9.996, 6.049], [5.6, 1.878, 5.534], [1.66, 4.864, 8.315], [2.139, 3.711, 7.283], [-0.081, 8.905, 13.77], [7.352, 7.487, 11.281], [4.703, 2.656, 11.528], [2.473, 8.864, 9.182], [7.954, 4.515, 5.793], [6.488, 6.214, 10.627], [3.749, 8.804, 8.229], [10.024, 2.492, 7.214], [2.183, 3.877, 5.662], [5.518, 2.674, 10.126], [4.959, 3.397, 7.608], [7.955, 9.134, 14.301], [10.462, 1.725, 13.322], [3.728, 3.622, 5.232], [8.817, 10.15, 5.929], [9.662, 0.844, 5.197], [1.021, 2.878, 5.066], [1.15, 9.013, 8.227], [3.685, 3.875, 11.806], [6.6, 6.352, 9.006], [2.187, 6.271, 7.72], [9.994, 5.96, 13.318], [2.433, 4.814, 11.376], [5.723, 0.973, 8.007], [9.316, 8.685, 9.817], [2.374, 10.141, 10.158], [6.803, 7.678, 8.079], [1.872, 5.429, 5.253], [10.202, 9.527, 8.711], [5.679, 7.827, 6.91], [0.991, 4.277, 11.879], [5.149, 3.364, 5.98], [10.038, 2.383, 5.586], [9.385, 9.998, 7.43], [8.171, 4.303, 7.408], [5.798, 0.552, 6.425], [3.43, 1.709, 8.936], [9.48, 3.697, 8.156], [8.848, 3.365, 5.046], [9.794, 1.687, 11.814], [4.233, 8.568, 6.715], [7.783, 8.891, 10.462], [9.379, 2.988, 9.624], [7.244, 10.468, 6.045], [8.555, 5.945, 5.276], [9.135, 7.288, 5.995], [2.701, 6.228, 12.154], [4.938, 2.204, 8.676], [8.223, 7.359, 7.354], [0.26, 7.228, 6.173], [1.817, 6.752, 6.208], [8.934, 8.699, 5.194], [10.31, 1.812, 10.287], [1.312, 1.103, 23.022], [7.412, 4.619, 19.218], [3.906, 2.853, 21.937], [2.168, 7.974, 19.401], [9.155, 6.353, 21.914], [5.418, 7.704, 16.466], [2.79, 4.602, 21.641], [0.573, 8.423, 18.243], [8.035, 4.604, 21.629], [4.716, 2.833, 17.973], [5.277, 2.857, 23.41], [7.719, 9.847, 23.447], [6.571, 1.101, 23.033], [8.582, 1.175, 17.752], [3.907, 6.355, 21.934], [9.975, 2.671, 18.097], [9.153, 9.853, 21.913], [2.464, 2.85, 23.458], [8.966, 4.61, 17.876], [8.693, 6.352, 19.809], [6.206, 9.694, 18.968], [6.572, 4.603, 23.03], [10.522, 2.852, 23.389], [1.316, 4.6, 23.024], [1.28, 6.092, 16.705], [3.381, 1.077, 17.872], [7.429, 4.649, 14.29], [5.317, 1.109, 21.452], [5.317, 8.103, 21.45], [7.72, 6.353, 23.445], [2.462, 6.353, 23.45], [2.762, 9.835, 19.943], [8.036, 8.102, 21.626], [10.564, 1.106, 21.432], [6.262, 2.867, 19.49], [0.544, 0.776, 18.37], [10.564, 8.107, 21.434], [6.219, 6.542, 19.15], [3.756, 2.953, 15.942], [6.573, 8.1, 23.029], [9.961, 6.526, 17.788], [7.72, 2.854, 23.447], [1.316, 8.104, 23.021], [3.522, 6.307, 19.843], [3.905, 9.856, 21.933], [5.276, 9.856, 23.405], [9.361, 0.73, 14.049], [2.461, 9.853, 23.454], [2.22, 4.353, 16.156], [0.959, 6.161, 19.308], [7.172, 1.099, 19.202], [8.681, 9.909, 19.811], [10.523, 6.354, 23.388], [5.276, 6.354, 23.41], [3.552, 2.836, 19.818], [7.376, 8.126, 19.54], [1.008, 3.019, 19.382], [4.626, 6.256, 17.951], [3.223, 4.595, 17.977], [2.094, 4.631, 19.683], [9.153, 2.854, 21.914], [2.204, 1.191, 19.42], [2.788, 1.105, 21.639], [10.564, 4.601, 21.436], [8.734, 2.864, 19.783], [2.791, 8.107, 21.64], [5.314, 4.608, 21.451], [3.498, 8.068, 17.99], [10.52, 9.859, 23.387], [8.035, 1.102, 21.635], [9.529, 6.869, 15.843], [9.676, 9.848, 17.961], [4.836, -0.001, 14.839], [5.636, 7.236, 14.095], [3.684, 1.67, 14.218], [9.755, 9.8, 15.971], [4.782, 9.93, 17.129], [9.946, 3.271, 13.707], [1.492, 1.506, 13.634], [4.173, 5.772, 15.797], [8.485, 8.102, 17.903], [8.05, 6.615, 14.282], [9.364, 9.713, 14.498], [5.904, 9.41, 13.139], [4.582, 7.161, 15.227], [5.877, 4.561, 17.751], [4.19, 8.647, 12.097], [0.73, 3.226, 16.639], [1.013, 7.153, 14.762], [3.294, 7.898, 14.902], [1.394, 2.147, 10.391], [5.946, 1.313, 17.54], [1.597, 4.874, 14.304], [7.617, 3.419, 12.73]]}, "notes_on_the_results": {"known_limit": "Where our DFT code holds a lanthanide's 4f shell in the core, it uses pslibrary's PAW files with an added f projector. That projector was set by agreement with VASP, so a repeat in VASP isn't wholly independent. "}, "run_times": ["melt and quench of 2 cells with the learned potential PET-MAD, 64 runs (166 atoms): 2,420 to 5,360 s each on 4 vCPUs (AMD EPYC, Intel Xeon).", "r²SCAN relaxation in our DFT code, 128 runs (166 atoms): 146 to 1,028 s each on 16 vCPUs (AMD EPYC, Intel Xeon).", "HSE06 single point in our DFT code, 4 runs (166 atoms): 544 to 955 s each on 16 vCPUs (AMD EPYC, Intel Xeon)."]}